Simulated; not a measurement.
{"formula": "Sr2Pd3P3", "space_group": "Immm", "property": "phonon-limited electrical resistivity", "method": {"name": "Harmonic phonons and their coupling to the electrons by linear response in r²SCAN, without spin–orbit coupling, and then the Boltzmann equation, whose result our own script scales to the converged plasma energy", "program": "dft", "known_error": "In our tests it gave 0.35 to 1.6 times the measured resistivities of 37 compounds, and typically 0.85 times."}, "notes": ["The mesh of phonons stands for a supercell 13 Å wide. The electrons' smearing of 0.4 eV, with which the phonons were calculated, can hide a weak charge-density wave. For the sums over the Fermi surface, the phonons and their coupling were interpolated onto a much denser mesh.", "The resistivity that is given without an axis is the inverse of the conductivity's mean over directions, the mean free path is a mean too, and the plasma energy a root mean square.", "In our tests on 20 superconductors, λ in r²SCAN was typically 1.5 times the value inferred from experiment.", "The remaining notes are on the crystal's structure and ground state.", "A measured crystal that otherwise matches it is reported with a distortion to a lower symmetry, which the calculated one lacks."], "caution": "Some of these results are doubtful; see the notes after them.", "structure": {"cell": {"a": 4.201, "b": 4.242, "c": 34.35}, "sites": [["Sr", "4i", 0, 0, 0.1775], ["Sr", "4j", 0.5, 0, 0.0727], ["Pd", "2a", 0, 0, 0], ["Pd", "2c", 0.5, 0.5, 0], ["Pd", "4j", 0.5, 0, 0.2508], ["Pd", "4j", 0.5, 0, 0.3899], ["P", "4i", 0, 0, 0.2887], ["P", "4i", 0, 0, 0.3544], ["P", "4j", 0.5, 0, 0.46]], "relaxed_in": "r²SCAN", "starting_structure": "a calculated one from the Materials Project"}, "values": {"resistivity_300K_microohm_cm": 47, "resistivity_by_axis_300K_microohm_cm": {"a": 33, "b": 43, "c": 98}, "resistivity_rise_300K_percent_per_K": 0.36, "resistivity_77K_microohm_cm": 8.3, "resistivity_of_8nm_wire_along_best_of_three_axes_300K_microohm_cm": 50, "current_weighted_mean_free_path_300K_nm": 6.8, "drude_lifetime_300K_fs": 11, "electronic_thermal_conductivity_by_wiedemann_franz_300K_W_per_m_K": 15, "plasma_energy_eV": 3.1, "plasma_energy_by_axis_eV": {"a": 3.7, "b": 3.4, "c": 1.9}, "root_mean_square_fermi_speed_1e6_m_per_s": 0.53, "states_of_both_spins_at_fermi_level_per_eV_per_atom": 0.25, "electron_phonon_coupling_lambda": 0.39, "transport_electron_phonon_coupling": 0.46, "phonon_energy_below_which_half_of_the_transport_coupling_lies_meV": 11, "phonon_energy_below_which_half_of_the_resistivity_at_77K_lies_meV": 9.4}, "ground_state": {"method": "r²SCAN", "program": "dft", "energy_above_hull_meV_per_atom": 0, "magnetic_order": "none"}, "notes_on_the_results": {"notes": ["In μΩ cm, the resistivity is 1207 times the transport coupling, λ_tr, over the square of the plasma energy in eV, times 0.96 for how fully 300 K excites the phonons, and times 0.87 for the rest: the current favours the states that scatter least, and the bands change within kT of the Fermi level. The rise with temperature and the value at 77 K are by Ziman's formula, which at 77 K lay 10 to 80% above the full Boltzmann equation in our tests.", "The wire is a square one along a, the best of three directions at right angles, whose walls scatter every electron diffusely. Wires in other directions may differ: in our two tests on cubic metals, they gave up to 7% more in NiAl, and about twice as much in ReO₃.", "The mean free path isn't scaled to the converged plasma energy, and its convergence with the mesh for the Fermi surface wasn't checked. With an eighth of the points on the mesh for the Fermi surface, the resistivity comes out within 1%, and the wire's differs by under 1%. The full mesh's density of states is within 3% of the converged one. The phonons' own mesh wasn't refined. The phonons were calculated directly at none of the wavevectors that would double the primitive cell, so an instability there could be missed."]}, "run_times": {"this_property": ["r²SCAN single point (16 atoms, 49 k-points): 19 s on 4 vCPUs (Intel Xeon).", "r²SCAN single point (16 atoms, 288 k-points): 10 s on 16 vCPUs (AMD EPYC).", "r²SCAN relaxation (16 atoms, 140 k-points, 4 steps): 25 s on 16 vCPUs (Intel Xeon).", "r²SCAN DFPT electron–phonon coupling with its ground state, Boltzmann resistivity and Eliashberg equations (16 atoms, 243 k-points, 9-point q-mesh, 4,608-point fine k- and q-mesh): 64 min on 60 vCPUs (Intel Xeon).", "Together these used 64 vCPU-hours."]}}